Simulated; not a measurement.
{"material": "amorphous Al₆₂Si₃₈ oxide", "family": "silicate glasses and oxynitrides", "design": {"base": "Al", "second": "Si", "second_percent": 38, "third": null, "third_percent": 0, "fourth": null, "fourth_percent": 0, "nitrogen": 0}, "nominal_atomic_percent": {"Al": 23.05, "O": 62.83, "Si": 14.13}, "method": "The learned potential PET-MAD-S 1.6 cooled 6 melts of about 100 atoms (starting temperature 3500 to 4000 K) at 78 to 89 K/ps, with its pressure corrected to DFT's, to 45% of their starting temperature, and then to 300 K in a few ps. r²SCAN+rVV10 then relaxed each glass's atoms and volume at 0 K. Springs kept the hot anions from pairing. So fast a quench leaves more disorder than a real glass has, and the composition may really crystallise or unmix. VASP then calculated the cells in r²SCAN+rVV10 at one k-point, without spin. A cell counts as relaxed if no force is over 0.15 eV/Å. A learned potential proposes how the ions follow a strain or a field, and directions in which it slides are pinned. That can leave one cell's modulus a fifth too high. The moduli are Voigt's averages, an upper bound. Neighbours are counted within 1.32 times the cation's usual distance to its three nearest anions, and their means are over the cations. The mean bond length averages each kind of bond's median. The formation energy is from the elements' crystals and molecules, whose runs had their own cutoff and k-meshes, with no correction. The electrons' responses are plain r²SCAN's. The spectrum is of independent electrons on a finer mesh, with the empty bands raised by HSE06's shift. Tauc's line is fitted where α is 30,000 to 200,000 per cm, and no gap is given where it ends well below the cells' lowest transitions. The index is at 633 nm, from ε∞ in a finite field, with that spectrum's dispersion.", "check_against_measurements": {"summary": "Against measurements on dense films and bulk glasses of oxides and oxynitrides, this method's mean error, and its root-mean-square error in a change, were: density 1% low and 5% (45 cases); Young's modulus 18% low and 21% (29 cases); index 1% high and 3% (34 cases); dielectric constant κ 3% low and 37% (76 cases); Tauc gap 13% low and 23% (31 cases, and 1 with no value). Over amorphous materials of all sorts, they were 1% high and 2% for 50 bond lengths, and 1% high and 13% for 53 coordination numbers. No formation energy or thermal conductivity was compared.", "properties": {"density": {"bar": "met", "least_change_taken_as_resolved": "12%"}, "Young's modulus": {"bar": "missed, with an error in a change of 21% (23% among films), against a bar of 11% and 64% for predicting no change", "least_change_taken_as_resolved": "26%"}, "refractive index": {"bar": "missed, with an error in a change of 4.1% among films, against a bar of 3.5% and 19% for predicting no change", "least_change_taken_as_resolved": "7%"}, "dielectric constant κ": {"bar": "missed, with an error in a change of 37% (45% among films), against a bar of 15% and 90% for predicting no change", "least_change_taken_as_resolved": "45%"}, "Tauc gap": {"bar": "missed, with an error in a change of 23%, against a bar of 9% and 39% for predicting no change", "least_change_taken_as_resolved": "26%"}, "mean bond length": {"bar": "missed, with an error in a change of 2.7% among films, against a bar of 2% and 22% for predicting no change", "least_change_taken_as_resolved": "4%"}, "mean coordination number": {"bar": "missed, with an error in a change of 13% (15% among films), against a bar of 10% and 69% for predicting no change", "least_change_taken_as_resolved": "17%"}}}, "density_g_per_cm3": {"mean": 2.728, "standard_error": 0.066, "cells": 6}, "youngs_modulus_gpa": {"mean": 106.552, "standard_error": 8.908, "cells": 6}, "refractive_index": {"mean": 1.584, "standard_error": 0.018, "cells": 4}, "static_dielectric_constant": {"mean": 6.453, "standard_error": 0.336, "cells": 4}, "tauc_gap_ev": {"mean": 6.158, "standard_error": 0.037, "cells": 4}, "mean_coordination": {"mean": 4.266, "standard_error": 0.047, "cells": 6}, "mean_bond_length_angstrom": {"mean": 1.736, "standard_error": 0.003, "cells": 6}, "formation_energy_ev_per_atom": {"mean": -3.078, "standard_error": 0.007, "cells": 6}, "reuss_lower_bound_on_youngs_modulus_gpa": 96.807, "neighbours": {"Al": {"O": {"number": 4.413, "median_distance_angstrom": 1.798}}, "O": {"Al": {"number": 1.624, "median_distance_angstrom": 1.798}, "Si": {"number": 0.901, "median_distance_angstrom": 1.623}}, "Si": {"O": {"number": 4.024, "median_distance_angstrom": 1.623}}}, "spectrum": {"note": "Near and below the gap it includes the defect states that so fast a quench leaves.", "photon_energy_ev": [5.2, 5.7, 6.2, 6.7, 7.2, 7.7, 8.2, 8.7, 9.2], "epsilon_2": [0.0, 0.002, 0.015, 0.071, 0.164, 0.309, 0.499, 0.67, 0.882]}, "notes_on_the_results": {"remarks": ["HSE06's highest filled and lowest empty levels at Γ, which may be a defect's, lie 5.22, 5.56, 5.96, 5.80 eV apart in the cells. It puts the six levels on each side of the gap 1.14 eV further apart, on average, than r²SCAN does.", "Tauc's line is fitted to the cells' mean r²SCAN spectrum of independent electrons, raised by that much, where α is 30,000 to 200,000 cm⁻¹. α first reaches 10,000 cm⁻¹ at 6.60 eV and 100,000 cm⁻¹ at 8.10 eV.", "The cells' own indices are 1.529, 1.600, 1.599, 1.607, and those cells' mean density is 2.738 g/cm³."]}, "run_times": ["melt and quench on the learned potential PET-MAD-S 1.6, 3 runs (97 atoms): 4,345 to 4,483 s each on 4 vCPUs (Intel Xeon).", "r²SCAN+rVV10 relaxation in VASP, 6 runs (97 to 102 atoms): 264 to 359 s each on 16 vCPUs (AMD EPYC, Intel Xeon).", "r²SCAN response to a field in VASP, 4 runs (97 to 102 atoms): 724 to 1,826 s each on 16 vCPUs (AMD EPYC, Intel Xeon).", "r²SCAN response to a field in VASP (again, by damped steps, as the Born charges had missed their sum rule) (97 atoms): 860 s on 16 vCPUs (AMD EPYC).", "r²SCAN+rVV10 force constants in VASP, 4 runs (97 to 102 atoms): 426 to 778 s each on 16 vCPUs (AMD EPYC).", "r²SCAN+rVV10 elastic constants in VASP, 6 runs (97 to 102 atoms): 532 to 1,011 s each on 16 vCPUs (AMD EPYC, Intel Xeon).", "HSE06 levels in VASP, 4 runs (97 to 102 atoms): 115 to 125 s each on 16 vCPUs (AMD EPYC, Intel Xeon).", "r²SCAN optical spectrum in VASP, 4 runs (97 to 102 atoms): 314 to 638 s each on 16 vCPUs (AMD EPYC, Intel Xeon).", "melt and quench on the learned potential PET-MAD-S 1.6 (with VASP's single points, to correct its pressure), 3 runs (102 atoms): 2,758 to 7,194 s each on 4 vCPUs (AMD EPYC, Intel Xeon)."]}